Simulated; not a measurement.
{"formula": "HfZrO4", "space_group": "Cmmm", "property": "point defect", "of": {"defect": "Al on Hf's site"}, "method": {"name": "HSE06 supercell at one k-point, with the atoms relaxed from where r²SCAN left them after a search in PBEsol, and corrected for its size, with r²SCAN's changes of energy in a larger supercell of 144 atoms", "program": "VASP 6.6.1, with our DFT code for the band gap and the permittivities, and pydefect 0.10.1 for the correction", "known_error": "Only two deep acceptors' levels were checked, which were 0.06 and 0.13 eV deeper than measured; it binds localised holes less deeply than our study in r²SCAN, by up to 2 eV in the widest gaps; those tests had no larger supercell and no relaxation in the hybrid."}, "notes": ["Charges from +3 to −1 were calculated, in a supercell of 72 atoms whose images lie 9.7 Å apart. There, at one mean-value k-point, away from Γ, VASP relaxed 18 defect structures with PBEsol, and then, with r²SCAN, the best at each charge that the defect held. A relaxation stops, often at its first step in the second functional, once it is predicted to gain under 4 meV more in the first or 8 meV in the second, and that gain is counted. One that runs out of steps may have up to 50 meV left. The size correction (after Kumagai and Oba) uses a static permittivity of 27 to 32 by axis.", "The remaining notes are on the crystal's structure and ground state.", "The gap in r²SCAN is typically 20 to 30% too narrow, by our tests."], "caution": "Some of these results are doubtful; see the notes after them.", "structure": {"cell": {"a": 6.856, "b": 6.871, "c": 3.238}, "sites": [["Hf", "2a", 0, 0, 0], ["Zr", "2c", 0.5, 0, 0.5], ["O", "4g", 0.3043, 0, 0], ["O", "4j", 0, 0.1935, 0.5]], "relaxed_in": "r²SCAN", "starting_structure": "a calculated one from the Materials Project"}, "values": {"host_band_gap_eV": 5.31, "stable_charges": null, "transition_levels": [{"charges": "+3/+1", "above_valence_band_eV": null, "below_conduction_band_eV": null}, {"charges": "+1/-1", "above_valence_band_eV": null, "below_conduction_band_eV": null}]}, "ground_state": {"method": "r²SCAN", "program": "our DFT code", "energy_above_hull_meV_per_atom": 52, "magnetic_order": "none"}, "notes_on_the_results": {"notes": ["VASP then relaxed the perfect cell and six of the defect's structures in HSE06, on the same lattice. The perfect cell's atoms moved by up to 0.01 Å, which gained 0.01 eV, and the defect's structures were given the same moves beforehand. The valence-band top is the perfect cell's highest level, moved by r²SCAN's step from its k-point to the true top. The gap of 5.31 eV is HSE06's by our DFT code on r²SCAN's structure, plus the 0.01 eV by which relaxing widened it at the cell's k-point. These values leave out spin–orbit coupling, which hardly changes the ground state's gap.", "The study in r²SCAN has these doubts. The closed shell at a charge of +1 came out unstable beside a stable open one, from whose structure it wasn't started. So a lower form or spin of it may have been missed, and its energy and levels aren't settled. By this method a hole also traps itself in the perfect crystal, by 0.34 eV, so no more than the rest of its depth binds it to the defect. The hybrid started only from its structures, so a level beside a charge of +1 isn't settled here either.", "With r²SCAN, VASP also relaxed the states that are stable or nearly so in a larger supercell, of 144 atoms whose images lie 13.7 Å apart, and corrected them likewise. That changed their energies by +0.05 eV at +2, −0.02 eV at +1, −0.02 eV at 0 and −0.05 eV at −1. HSE06 wasn't run in that cell, and its energies at those charges are given the same changes.", "As the Fermi level rises through the gap, the defect's charge seems to go from +3 to +1, then −1. (+3/+1) isn't settled, and came out 0.58 eV above the valence-band top and 4.72 eV below the conduction-band bottom. It takes more than one electron at once, but there the charge +2 lies 0.02 eV higher, so near that a negative U isn't shown. (+1/−1) isn't settled, and came out 0.69 eV above the valence-band top and 4.62 eV below the conduction-band bottom. It takes more than one electron at once, but there the charge 0 lies 0.10 eV higher, so near that a negative U isn't shown.", "Counting from the valence-band top, the study from r²SCAN's energies, in HSE06's gap of 5.30 eV on r²SCAN's structure, has (+2/0) unsettled at 0.39 eV; (0/−1) at 0.88 eV. That study's energy at a charge of 0 isn't plain r²SCAN's, whose self-interaction tends to spread a carrier. The trapped hole's energy is taken from its orbital, as calculated in the same structure without that carrier. Not all of that study's levels are settled.", "At a charge of −1, it has 6 O at 1.99 to 2.02 Å, where Hf had 6 O at 2.09 Å. At a charge of +1, it has 6 O at 1.83 to 2.05 Å, where Hf had 6 O at 2.09 Å, and lies 0.3 Å off the site, and one O atom has moved 1.0 Å off its site. At a charge of +3, it has 5 O at 1.72 to 1.97 Å, where Hf had 6 O at 2.09 Å, and lies 0.6 Å off the site, and one O atom has moved 1.5 Å off its site.", "The defect's own relaxation in HSE06 gained 1.43 eV at +3, 0.12 eV at +2, 0.04 eV at +1, 0.02 eV at 0 and 0.00 eV at −1. With self-interaction taken out, the study in r²SCAN traps a hole 0.88 eV from the valence-band top, at a charge of 0. Methods can differ by half an eV or more on such a carrier, even on one structure.", "The following capture's numbers are only for information, and aren't settled, since one of its two states isn't counted as stable. At a charge of 0 the defect can capture an electron from the conduction-band bottom, which frees 4.72 eV. The atoms then move, by 3.6 amu^½ Å in mass-weighted distance, and give 1.58 eV to phonons, so the emission peaks at 3.14 eV. Of that relaxation, 0.40 eV is the correction for the cell's size, mostly for the ions' polarisation beyond it. The motion and its forces are only those within the cell. By the forces that set off that motion, the phonons' mean energy is 53 meV, and so the Huang–Rhys factor is 30. That makes the band 0.68 eV wide at half its height in the cold, and 0.77 eV at 300 K. The two states' parabolas cross 1.6 eV up, which is the classical barrier to capture without light. Any error in HSE06's gap passes into these energies. This capture is at the level (0/−1), 0.59 eV above the valence-band top and 4.72 eV below the conduction-band bottom. That isn't among the levels above, since the state at a charge of 0 misses being stable by 0.10 eV where it comes nearest. In that state, with one unpaired electron and 80% of the atoms' spin on one O, it has 6 O at 1.91 to 2.02 Å, where Hf had 6 O at 2.09 Å.", "This Al has no valence electron left to give once the defect's charge is −1, so at +1 and +3 the further holes are on the host's atoms, some of which may have formed a new bond. Only the nearest neighbours are listed, so longer bonds may be left out.", "HSE06 often makes so wide a gap too narrow, by a few tenths of an eV or, in the widest, by over 2 eV, so levels may lie further from one edge or both than is given, and one just inside the true gap may be missed.", "The remaining notes are on the crystal's structure and ground state.", "Another structure of this formula, one from the Materials Project in space group I4_1md, lies 15 meV per atom below the crystal."]}, "run_times": {"this_property": ["Our DFT code, r²SCAN single point (6 atoms, 128 k-points): 6 s on 4 vCPUs (AMD EPYC).", "Our DFT code, HSE06 single point (6 atoms, 64 k-points): 6 s on 16 vCPUs (AMD EPYC).", "Our DFT code, r²SCAN single point with band energies (6 atoms, 216 k-points, bands at 4 k-points): 4 s on 4 vCPUs (AMD EPYC).", "Our DFT code, r²SCAN DFPT Γ-point phonons, permittivity and Born charges with their ground state (6 atoms, 128 k-points, 128-point k-mesh for the density and further k-points of its own for the field's response): 28 s on 4 vCPUs (AMD EPYC).", "pydefect, finite-size charge corrections, 35 runs: 2 to 3 s each on 4 vCPUs, summing to 76 s.", "Its runs, timed or not, include those on the perfect crystal, and the semilocal search for the defect's structures."]}}